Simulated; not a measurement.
{"formula": "KNaTeO3·3H2O", "space_group": "P31c", "property": "relaxed structure and formation energy", "method": {"name": "r²SCAN", "program": "dft", "known_error": "On oxides and halides in our tests, it missed measured formation enthalpies by 0.07 eV per atom and volumes by 1% on average. Its competing phases and elements may have used any of our builds. Put on one zero, their energies agreed within 0.13 meV per atom in nine of ten, but about one magnetic run in fifty ended in another state."}, "notes": ["The values with spin–orbit coupling rest on a further run, with no atom moved. All the others leave it out.", "The hull is built from a list of measured and predicted phases of these elements, in the same method. Most of those were relaxed by a learned potential and then loosely by DFT, which in a few left the potential's cell as it was.", "The formation energy leaves out zero-point energy, which matters with so much hydrogen.", "A label such as H1 counts that element's sites, in the structure's order.", "Our list of phases has no other structure of this formula, so none was compared.", "The gap in r²SCAN is typically 20 to 30% too narrow, by our tests."], "caution": "Some of these results are doubtful; see the notes after them.", "values": {"formation_energy_eV_per_atom": -1.298, "energy_above_hull_meV_per_atom": 0, "cohesive_energy_eV_per_atom": 3.65, "band_gap_eV": 4.57, "gap_is_direct": false, "least_direct_gap_eV": 4.58, "density_g_per_cm3": 2.97, "volume_Å3_per_atom": 10.87, "magnetic_order": "none", "formation_energy_with_spin_orbit_eV_per_atom": -1.295, "band_gap_with_spin_orbit_eV": 4.54, "least_direct_gap_with_spin_orbit_eV": 4.55, "dimensions_of_bonding": 3, "is_polar": true, "nearest_neighbours_Å": {"H–O": 0.98, "Te–O": 1.87, "Na–O": 2.37, "K–O": 2.84}, "neighbours": {"K": "9 O (3 at 2.84, 3 at 3.00 and 3 at 3.01 Å)", "Na": "6 O (3 at 2.37 and 3 at 2.48 Å) [NaO₆ octahedron, angles 87 to 98°]", "H1": "1 O at 0.98 Å, facing 1 O at 1.75 Å (O–H···O 165°)", "H2": "1 O at 0.99 Å, facing 1 O at 1.73 Å (O–H···O 170°)", "Te": "3 O at 1.87 Å [TeO₃ trigonal pyramid]", "O1": "2 H at 0.98 and 0.99 Å (103° apart), 1 Na at 2.37 Å and 2 K at 2.84 and 3.01 Å", "O2": "2 H at 1.73 and 1.75 Å (bonded to other atoms), 1 Te at 1.87 Å, 1 Na at 2.48 Å and 1 K at 3.00 Å"}, "shortest_distances_of_other_pairs_Å": {"K–Na": 3.8}, "lowest_mixture_of_other_formulas": [{"formula": "Na2TeO3·5H2O", "space_group": "C2/c", "share_of_atoms": 0.7, "formation_energy_eV_per_atom": -1.217, "structure_is_from": "the Materials Project"}, {"formula": "K2TeO3", "space_group": "P2_1/c", "share_of_atoms": 0.156, "formation_energy_eV_per_atom": -1.638, "structure_is_by_analogy": true}, {"formula": "KOH·4H2O", "space_group": "P2_1/c", "share_of_atoms": 0.111, "formation_energy_eV_per_atom": -1.154, "structure_is_from": "the Materials Project"}, {"formula": "K2Te2O5", "space_group": "P2_1/c", "share_of_atoms": 0.033, "formation_energy_eV_per_atom": -1.487, "structure_is_from": "the Materials Project"}], "energy_above_that_mixture_meV_per_atom": -14}, "measured": ["Measured at an unlisted temperature: a = 6.550 Å and c = 8.980 Å (Acta Crystallographica B 38, 703, 1982; COD 2106872). The relaxed volume is 2.3% smaller. In the measured cell, the relaxed fractional coordinates put every atom but H within 0.06 Å of its measured place, and every H within 0.43 Å. A measured place of H is often rough, above all where it was found with X-rays, which hardly see H and put it too near the atom that it is bonded to.", "Measured: volume 11.12 Å³/atom (diffraction)."], "structure": {"cell": {"a": 6.518, "c": 8.863}, "sites": [["K", "2b", "1/3", "2/3", 0], ["Na", "2b", "1/3", "2/3", 0.4283], ["H", "6c", 0.0232, 0.4319, 0.707], ["H", "6c", 0.0565, 0.6829, 0.6971], ["Te", "2a", 0, 0, 0.4694], ["O", "6c", 0.0049, 0.5491, 0.2648], ["O", "6c", 0.0937, 0.2888, 0.5657]], "relaxed_in": "r²SCAN", "before_relaxation": {"source": "a measured one from the Crystallography Open Database", "space_group": "P31c", "cell": {"a": 6.55, "c": 8.98}, "sites": [["K", "2b", "1/3", "2/3", 0], ["Na", "2b", "1/3", "2/3", 0.4225], ["H", "6c", 0.02, 0.44, 0.7536], ["H", "6c", 0.1, 0.67, 0.7236], ["Te", "2a", 0, 0, 0.4736], ["O", "6c", 0.0049, 0.5514, 0.267], ["O", "6c", 0.0966, 0.2837, 0.565]]}}, "notes_on_the_results": {"notes": ["DFT reaches this structure both by itself and after a learned potential has taken the relaxation's first steps. No distortion of lower symmetry was looked for, except any that an order of spins or orbitals brings, so the crystal may be unstable against one.", "Through its 6 O, Na shares corners with 3 Te. Through its 3 O, Te shares corners with 3 Na. That count leaves out K.", "The strongest bonds, judged by their lengths, form layers, but the longer bonds between those add up to enough for the network to count as three-dimensional. They wouldn't if all were about 0.1 Å longer, so calling it three-dimensional says little about how firmly the layers hold.", "The formation energy is relative to bcc K, bcc Na, H₂ molecules, trigonal Te and O₂ molecules.", "The K₂TeO₃ in the mixture lies 3 meV per atom below a measured form, which is in space group P-3 (COD 2107217).", "No moments survive from a start with parallel spins.", "The band gap is indirect, from a point near k = (0.64, −0.32, 0.08) to M. The least direct gap lies at M. Here k is in the reciprocal axes of the conventional cell."]}, "run_times": {"relaxation_and_ground_state": ["r²SCAN single point, 3 runs (30 atoms): from 16 s (3×3×3 k-mesh) to 25 s (48 k-points, spin-polarised) on 4 vCPUs (AMD EPYC), summing to 60 s.", "r²SCAN single point (30 atoms, 150 k-points): 9 s on 16 vCPUs (AMD EPYC).", "r²SCAN relaxation, 2 runs (30 atoms): 12 s (48 k-points, 6 steps) and 16 s (3×3×3 k-mesh, 8 steps) on 16 vCPUs (AMD EPYC).", "r²SCAN single point with band energies, 2 runs (30 atoms, 24 k-points): 11 s (bands at 31 k-points) and 12 s (bands at 52 k-points) on 16 vCPUs (AMD EPYC).", "r²SCAN single point with band energies (30 atoms, 24 k-points, bands at 12 k-points): 16 s on 4 vCPUs (AMD EPYC).", "r²SCAN+SOC single point with band energies (30 atoms, 3×3×3 k-mesh, bands at 11 k-points): 17 s on 16 vCPUs (AMD EPYC).", "Together these used 26 vCPU-minutes."]}}